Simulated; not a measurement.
{"material": "amorphous Si₅₃Al₄₇ oxynitride with 22% N", "family": "silicate glasses and oxynitrides", "design": {"base": "Si", "second": "Al", "second_percent": 47, "third": null, "third_percent": 0, "fourth": null, "fourth_percent": 0, "nitrogen": 22}, "nominal_atomic_percent": {"Al": 18.15, "N": 13.51, "O": 47.89, "Si": 20.46}, "method": "The learned potential PET-MAD-S 1.6 cooled 6 melts of about 101 atoms (starting temperature 3700 to 4200 K) at 82 to 92 K/ps, with its pressure corrected to DFT's, to 45% of their starting temperature, and then to 300 K in a few ps. r²SCAN+rVV10 then relaxed each glass's atoms and volume at 0 K. Springs kept the hot anions from pairing. So fast a quench leaves more disorder than a real glass has, and the composition may really crystallise or unmix. VASP then calculated the cells in r²SCAN+rVV10 at one k-point, without spin. A cell counts as relaxed if no force is over 0.15 eV/Å. A learned potential proposes how the ions follow a strain or a field, and directions in which it slides are pinned. That can leave one cell's modulus a fifth too high. The moduli are Voigt's averages, an upper bound. Neighbours are counted within 1.32 times the cation's usual distance to its three nearest anions, and their means are over the cations. The mean bond length averages each kind of bond's median. The formation energy is from the elements' crystals and molecules, whose runs had their own cutoff and k-meshes, with no correction. The electrons' responses are plain r²SCAN's. The spectrum is of independent electrons on a finer mesh, with the empty bands raised by HSE06's shift. Tauc's line is fitted where α is 30,000 to 200,000 per cm, and no gap is given where it ends well below the cells' lowest transitions. The index is at 633 nm, from ε∞ in a finite field, with that spectrum's dispersion.", "check_against_measurements": {"summary": "Against measurements on dense films and bulk glasses of oxides and oxynitrides, this method's mean error, and its root-mean-square error in a change, were: density 1% low and 5% (45 cases); Young's modulus 18% low and 21% (29 cases); index 1% high and 3% (34 cases); dielectric constant κ 3% low and 37% (76 cases); Tauc gap 13% low and 23% (31 cases, and 1 with no value). Over amorphous materials of all sorts, they were 1% high and 2% for 50 bond lengths, and 1% high and 13% for 53 coordination numbers. No formation energy or thermal conductivity was compared.", "properties": {"density": {"bar": "met", "least_change_taken_as_resolved": "12%"}, "Young's modulus": {"bar": "missed, with an error in a change of 21% (23% among films), against a bar of 11% and 64% for predicting no change", "least_change_taken_as_resolved": "26%"}, "refractive index": {"bar": "missed, with an error in a change of 4.1% among films, against a bar of 3.5% and 19% for predicting no change", "least_change_taken_as_resolved": "7%"}, "dielectric constant κ": {"bar": "missed, with an error in a change of 37% (45% among films), against a bar of 15% and 90% for predicting no change", "least_change_taken_as_resolved": "57%"}, "Tauc gap": {"bar": "missed, with an error in a change of 23%, against a bar of 9% and 39% for predicting no change", "least_change_taken_as_resolved": "26%"}, "mean bond length": {"bar": "missed, with an error in a change of 2.7% among films, against a bar of 2% and 22% for predicting no change", "least_change_taken_as_resolved": "4%"}, "mean coordination number": {"bar": "missed, with an error in a change of 13% (15% among films), against a bar of 10% and 69% for predicting no change", "least_change_taken_as_resolved": "17%"}}}, "density_g_per_cm3": {"mean": 2.828, "standard_error": 0.018, "cells": 6}, "youngs_modulus_gpa": {"mean": 127.509, "standard_error": 8.422, "cells": 5}, "refractive_index": {"mean": 1.691, "standard_error": 0.003, "cells": 4}, "static_dielectric_constant": {"mean": 7.103, "standard_error": 0.241, "cells": 4}, "tauc_gap_ev": {"mean": 5.423, "standard_error": 0.175, "cells": 4}, "mean_coordination": {"mean": 4.137, "standard_error": 0.011, "cells": 6}, "mean_bond_length_angstrom": {"mean": 1.742, "standard_error": 0.002, "cells": 6}, "formation_energy_ev_per_atom": {"mean": -2.58, "standard_error": 0.008, "cells": 6}, "reuss_lower_bound_on_youngs_modulus_gpa": 99.26, "neighbours": {"Al": {"N": {"number": 1.009, "median_distance_angstrom": 1.89}, "O": {"number": 3.273, "median_distance_angstrom": 1.811}}, "N": {"Al": {"number": 1.354, "median_distance_angstrom": 1.89}, "Si": {"number": 1.878, "median_distance_angstrom": 1.72}}, "O": {"Al": {"number": 1.241, "median_distance_angstrom": 1.811}, "Si": {"number": 1.183, "median_distance_angstrom": 1.631}}, "Si": {"N": {"number": 1.242, "median_distance_angstrom": 1.72}, "O": {"number": 2.766, "median_distance_angstrom": 1.631}}}, "spectrum": {"note": "Near and below the gap it includes the defect states that so fast a quench leaves.", "photon_energy_ev": [4.4, 4.9, 5.4, 5.9, 6.4, 6.9, 7.4, 7.9, 8.4], "epsilon_2": [0.001, 0.008, 0.053, 0.079, 0.21, 0.361, 0.548, 0.86, 1.228]}, "notes_on_the_results": {"remarks": ["Cell 3 gave no elastic constants. They came out unstable, which this method's noise can cause.", "HSE06's highest filled and lowest empty levels at Γ, which may be a defect's, lie 4.63, 4.18, 4.88, 4.55 eV apart in the cells. It puts the six levels on each side of the gap 0.99 eV further apart, on average, than r²SCAN does.", "Tauc's line is fitted to the cells' mean r²SCAN spectrum of independent electrons, raised by that much, where α is 30,000 to 200,000 cm⁻¹. α first reaches 10,000 cm⁻¹ at 5.75 eV and 100,000 cm⁻¹ at 7.40 eV.", "The cells' own indices are 1.694, 1.684, 1.691, 1.696, and those cells' mean density is 2.831 g/cm³."]}, "run_times": ["melt and quench on the learned potential PET-MAD-S 1.6 (with VASP's single points, to correct its pressure), 6 runs (101 atoms): 5,121 to 6,447 s each on 4 vCPUs (AMD EPYC, Intel Xeon).", "r²SCAN+rVV10 relaxation in VASP, 6 runs (101 atoms): 286 to 948 s each on 16 vCPUs (AMD EPYC, Intel Xeon).", "r²SCAN response to a field in VASP, 4 runs (101 atoms): 826 to 967 s each on 16 vCPUs (AMD EPYC).", "r²SCAN+rVV10 force constants in VASP, 4 runs (101 atoms): 398 to 612 s each on 16 vCPUs (AMD EPYC, Intel Xeon).", "r²SCAN+rVV10 elastic constants in VASP, 5 runs (101 atoms): 545 to 717 s each on 16 vCPUs (AMD EPYC, Intel Xeon).", "HSE06 levels in VASP, 4 runs (101 atoms): 97 to 167 s each on 16 vCPUs (AMD EPYC).", "r²SCAN optical spectrum in VASP, 4 runs (101 atoms): 378 to 515 s each on 16 vCPUs (AMD EPYC, Intel Xeon).", "r²SCAN+rVV10 elastic constants in VASP, with no result: 578 s on 16 vCPUs (AMD EPYC)."]}